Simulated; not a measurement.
{"formula": "EuZn2Ge2", "space_group": "I4/mmm", "property": "optical response and colour of a metal", "method": {"name": "r²SCAN", "program": "dft", "known_error": "In our tests on 21 metals, its reflectance near 633 nm missed the measured one by 4 percentage points in the median, but by 19 to 28 in copper, TiN and AuAl₂, and in an earlier test by 38 in VN."}, "notes": ["The spectrum is that of independent particles, without local fields or spin–orbit coupling. The free electrons' damping isn't calculated, but taken as 0.1 eV. The transitions between bands are smeared by 0.1 eV, and their lifetimes, which would smooth peaks and dips, are left out.", "A reflectance is a flat surface's at normal incidence, and the colour is that of its mirror reflection in daylight. They and ε are means over polarisations. The film is free-standing and has that mean ε, and the sunlight is AM1.5G. The sphere is far smaller than the wavelength, and a value for a range is a mean over photon energy.", "These are the figures of the magnetic order that is given, and can change much with that order. The plasma energy and colour can be far off if the moments are false. r²SCAN misplaces the f levels of Eu, so the transitions from or to them are unreliable.", "The lowest plasmon is taken as the first energy at which ε₁ rises through zero with an ε₂ under 2, or under 5 if that zero is sharp. The strongest peak of energy loss can lie far higher. Over 8 eV ε₁ often grazes zero, so the plasmon can be many eV wide, and another zero could have counted. Its energy hasn't been tested against measurement.", "The remaining notes are on the crystal's structure and ground state.", "A real form can lie above another if it is made at high pressure or temperature. DFT can also misrank two forms, as r²SCAN puts rutile above anatase, and hcp Co above bcc.", "r²SCAN puts Eu's filled 4f levels too high, which narrows the gap of a compound of divalent Eu or closes it, and its volume can be 5% too small.", "r²SCAN can choose the wrong magnetic order in a metal."], "caution": "The crystal's structure or ground state is in some doubt; see the notes after the results.", "structure": {"cell": {"a": 4.302, "c": 10.554}, "sites": [["Eu", "2a", 0, 0, 0], ["Zn", "4d", 0, 0.5, 0.25], ["Ge", "4e", 0, 0, 0.3812]], "relaxed_in": "r²SCAN", "starting_structure": "a calculated one from the Materials Project"}, "values": {"unscreened_plasma_energy_of_free_electrons_eV": 3.66, "least_unscreened_plasma_energy_over_polarisations_eV": 3.56, "polarisation_of_plasmon_and_onset": "none, as they are those of the mean ε", "lowest_plasmon_eV": 14.37, "interband_onset_eV": null, "reflectance_percent": {"450 nm": 53, "550 nm": 51, "633 nm": 52, "650 nm": 52}, "permittivity_at_633_nm": {"ε1": 6.4, "ε2": 23}, "interband_ε2": {"0.5 eV": 31, "0.75 eV": 24, "1 eV": 24, "1.25 eV": 16, "1.5 eV": 17, "2 eV": 23, "3 eV": 22, "5 eV": 8.3}, "colour_CIELAB": {"L*": 77, "a*": 2, "b*": -2, "C*": 3}, "sunlight_absorbed_by_an_opaque_piece_percent": 47, "daylight_through_a_10_nm_film_percent": 21, "width_of_hyperbolic_range_eV": 0.0, "absorption_of_a_small_sphere_in_water_um2_per_um3": {"400 to 700 nm": 11, "700 to 1350 nm": 5.6}, "mean_interband_ε2_from_800_to_2500_nm": 22}, "ground_state": {"method": "r²SCAN", "program": "dft", "energy_above_hull_meV_per_atom": 6, "magnetic_order": "ferromagnetic"}, "notes_on_the_results": {"notes": ["The free electrons' plasma energy is 3.66 eV (3.7 across c and 3.6 along c). The mean ε₁ first rises through zero at 0.91 eV, but with an ε₂ of 26 that is too damped to count as a plasmon. The lowest zero that is sharp, or has little loss, is the plasmon at 14.37 eV.", "Up to 8 eV, the mean ε₂ of the transitions between bands has a local peak of 24 at 1.8 eV. It is already over 1 at 0.3 eV, the lowest energy that is looked at, so no onset is given. A clear window, in which it stays under 1 just above the plasmon, is looked for only where the plasmon lies under 5 eV.", "At 633 nm, by axis, ε is 6.9 + 19i across c and 5.4 + 33i along c. Depending on the polarisation, it reflects 48% across c and 59% along c, a contrast of 11 points.", "Between 0.5 and 5 eV, a small sphere of it in water absorbs with its most prominent peak at 1.28 eV, where its cross-section for each volume is 6.9 μm² per μm³ and ε is 1.8 + 15i for the polarisation that absorbs most. By 5 eV that cross-section has risen further, to 57. The sphere's plasmon needs ε₁ near −3.5 and a small ε₂.", "From 2.22 eV to 3.05 eV, ε₁ is negative for one polarisation and positive for another, and that is the widest of several such stretches. But to count as hyperbolic it has to be larger in size than ε₂ in both, and no such range is 0.05 eV wide. Within that stretch it comes nearest at 2.90 eV, where ε is 3.9 + 23i across c and −3.5 + 21i along c.", "The remaining notes are on the crystal's structure and ground state.", "The crystal lies 6 meV per atom above another structure of this formula, one from the Materials Project in space group P4/nmm."]}, "run_times": {"this_property": ["r²SCAN single point with independent-particle optics (5 atoms, 864 k-points, 41 empty bands, spin-polarised): 16 min on 4 vCPUs (AMD EPYC)."]}}